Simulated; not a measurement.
{"property": "capture of carriers at a defect's level", "host": "wurtzite AlN", "formula": "AlN", "space_group": "P6_3mc", "defect": "N on a site of Al", "symbol": "N_Al", "level": "(+1/0)", "series": ["Capture at the levels of N_Al in wurtzite AlN", "Capture at the (+1/0) level of N_Al in wurtzite AlN, alone and with a neighbouring defect", "Capture at the (+1/0) level of defects on a site of Al in wurtzite AlN", "Capture at the (+1/0) level of N on a cation's site, in several hosts"], "method": "Every value is calculated by DFT, and not measured, in our plane-wave PAW DFT code. Each is under its method's name: the screened hybrid HSE06; DD-r²SCAN, which is r²SCAN with a share of 1/ε∞ = 0.236 of unscreened exact exchange; the middle-range hybrid HISS; or plain r²SCAN, whose gap is too narrow. The cell has 160 sites, on r²SCAN's lattice, with one mean-value k-point and smooth cutoffs centred on 480 eV (HSE06 and HISS) and 510 eV (DD-r²SCAN and r²SCAN). Each charge's start came from a search of many sites, shapes and spins in r²SCAN and HSE06. HSE06 relaxed those starts. To find two states that a downhill path joins, one charge's structure is then given the other charge and relaxed. Each method relaxed both states at those spins, and followed each along the line through the minima, with closed shells kept unpolarised. Lower electronic states were searched for at both minima's structures, and not at the other points. The points take a looser SCF tolerance than the default, which moved a test's energy by under 0.2 meV. Where the carrier leaves its orbital on the defect, the difference of the two curves is extended as a straight line. Levels have Kumagai and Oba's correction (Phys. Rev. B 89, 195205), and count from that method's own band edges. The ions beyond the cell are added, as a second vibration that a point charge displaces, to the relaxation energies, Huang–Rhys factors, light, barriers and cross-sections. Cross-sections follow Alkauskas, Yan and Van de Walle (Phys. Rev. B 90, 075202), on each method's anharmonic curves. All take HSE06's electron–phonon coupling with the bands within 26 meV of the edge, uncorrected for the cell's charge, and a point charge's Sommerfeld factor at HSE06's harmonic mean mass. That analysis is by our own code. There is no spin–orbit coupling, dispersion term, vibrational entropy or narrowing of the gap by vibrations.", "lab_check": {"result": "This kind missed most of the marks that were set before it was compared with measurements. Only its levels passed. The figures are HSE06's, mostly for Si, Ge and GaN, and no gate oxide or silicon nitride was checked.", "levels": "Passed in HSE06 and DD-r²SCAN, and missed in the other two. 55 of 57 were found, and missed by 0.13 eV on average (10% of the gap), and by up to 0.67. DD-r²SCAN's missed by 0.13, HISS's by 0.18 and r²SCAN's by 0.28. Differences within a host missed by 0.14 eV, which is 90% of their mean size, though those over 0.2 eV had the right sign in 93% of pairs. The only three in oxides (Ga₂O₃ and ZnO) were all about 0.4 eV too shallow (34 to 71% of their depth). HSE06's gaps of GaN and AlN are 8% too narrow, and the other hybrids' 5 to 16% too wide. Oxides' gaps may be further off.", "relaxation_energies": "Missed. 20 were too large by 0.17 eV on average (53% of the measured mean), as an offset and not a factor, and the other hybrids' were larger still. In GaN about 0.07 eV of that comes from how the measured ones are defined. Changes within a host were good to 28%, and those over 0.1 eV had the right sign in 96% of pairs. Ten phonon energies were 37% too low, largely as they leave out the ions beyond the cell.", "light": "Missed. All 16 energies were too low, by 0.45 eV on average (17%; DD-r²SCAN's missed by 12% and HISS's by 11%) and by up to 1.3 in ZnO, though changes over 0.2 eV within a host all had the right sign. Ten widths in GaN were within 11% on average, but their order was unreliable.", "cross_sections": "Missed badly. 30 of 44 got a value. The 16 that release under three times their relaxation energy were off by a median factor of 10, and by up to 10⁵. The other 14 were off by a median factor of about 6,000, and by up to 10¹⁰ or more, nearly all too low, as were all 7 at attractive centres.", "barriers": "Missed. The cross-sections' own had a value for only 11, which missed by 0.02 eV on average, or as much as their size. Of the 16 classical barriers on the curves, 8 were under 0.1 eV, and the rest were 0.12 to 2.3 eV. So a high barrier or a small cross-section here doesn't show that the real capture is slow."}, "known_error": "A random sample, of 69 levels of 25 defects, was repeated in HSE06 in a cell about twice as large, at one k-point. In gaps over 2 eV the levels moved by 0.3% of the gap on average, the relaxation energies by 1.5% of their mean and the barriers by 5% of theirs. In narrower gaps those were 1.3%, 7% and 27%, the last mostly in a few cases. Cross-sections typically moved under twofold, but at worst by over 10⁵ (in Ge). By the later, fuller set of those repeats, about one in nine distances between the minima, and one in seven Huang–Rhys factors, moved by 10% or more. Searching 26 crossings in all coordinates changed their barriers by about 20% of their mean, and lowered 5 by over 0.1 eV. In a small cell, VASP's HSE06 repeated 172 sums of the two relaxation energies to 0.3% of their mean in the wider gaps, and to 0.5% in the narrower. In one more it ended in another electronic state, and was 55% higher. A barrier that rests on an extended curve is rough. Searching 47 defects again, with three times the random moves, found a state that was over 0.1 eV lower at 5 of their 154 stable charges (3%), all in oxides.", "definitions": "Q is the mass-weighted distance along the straight line from the higher charge's minimum (x = 0) to the lower's (x = 1). A charge's relaxation energy is its energy at the other's structure above its own minimum. Its phonon energy is from the cell's curvature along Q about that minimum, and its Huang–Rhys factor counts the phonons in its relaxation. A barrier on the curves is the least classical energy at which the two states meet, with the carrier at its band's edge. Tunnelling or a crossing off the line can make a real activation energy far lower, and a repulsive centre's field adds to it. Marcus's is (released − λ)²/4λ, for the mean relaxation energy λ, where the two are within twofold. A capture is inverted if it releases more than the final charge's relaxation energy. Light's energies are vertical ones, between the level and that band's edge. They're given where they lie in the gap and both charges keep the carrier on the defect, and don't show that it glows. A width is at half height, for a Gaussian. It takes one vibration along the line for all those in the cell, and so is narrower than they would give wherever soft and stiff ones both take part. A cross-section is for direct capture by many phonons alone, into one final structure, and is the coefficient over √(3kT/m), with the density-of-states mass. It leaves out capture through excited or hydrogen-like states, other vibrations, Auger capture and light, so a real one can be far larger. The carrier is taken to be in its band, though many oxides trap holes by themselves. A host's atom between the sites, with an empty site beside it, has sometimes just swung aside by about 1 Å, with its bonds whole. A small v is a vacancy.", "notes_with_values_in_HSE06_unless_they_name_another_method": ["Some of these results are doubtful; see the notes after them."], "band_gap_eV": {"HSE06": 5.59, "DD-r²SCAN": 6.65, "HISS": 6.62, "r²SCAN": 4.91}, "level_above_valence_band_eV": {"HSE06": 2.24, "DD-r²SCAN": 2.75, "HISS": 2.71, "r²SCAN": 1.73}, "distance_between_the_minima_u½Å": {"HSE06": 2.06, "DD-r²SCAN": 1.97, "HISS": 1.8, "r²SCAN": 2.61}, "longest_move_of_an_atom_Å": {"HSE06": 0.48, "DD-r²SCAN": 0.45, "HISS": 0.4, "r²SCAN": 0.64}, "part_of_each_relaxation_energy_from_ions_beyond_the_cell_eV": 0.2, "states": [{"charge": 1, "net_spin_μB": 1, "structure_in_HSE06": "One N lies 0.46 Å from a 4-fold site of Al, with 3 N at 1.44 to 1.45 Å.", "relaxation_energy_eV": {"HSE06": 1.51, "DD-r²SCAN": 1.59, "HISS": 1.7, "r²SCAN": 1.42}, "phonon_energy_meV": {"HSE06": 58, "DD-r²SCAN": 61, "HISS": 64, "r²SCAN": 59}, "Huang_Rhys_factor": {"HSE06": 24.0, "DD-r²SCAN": 24.0, "HISS": 25.0, "r²SCAN": 23.0}}, {"charge": 0, "net_spin_μB": 0, "structure_in_HSE06": "One N lies 0.94 Å from a 4-fold site of Al, with 3 N at 1.51 to 1.53 Å.", "relaxation_energy_eV": {"HSE06": 0.93, "DD-r²SCAN": 1.02, "HISS": 0.99, "r²SCAN": 0.89}, "phonon_energy_meV": {"HSE06": 68, "DD-r²SCAN": 71, "HISS": 69, "r²SCAN": 67}, "Huang_Rhys_factor": {"HSE06": 12.0, "DD-r²SCAN": 13.0, "HISS": 13.0, "r²SCAN": 12.0}}], "electron_capture": {"reaction": "N_Al(+1) + e⁻ → N_Al(0)", "centre": "attractive", "energy_released_eV": {"HSE06": 3.36, "DD-r²SCAN": 3.9, "HISS": 3.91, "r²SCAN": 3.18}, "barrier_on_the_curves_eV": {"HSE06": "not found, as the level stops moving", "DD-r²SCAN": "not found, as the level stops moving", "HISS": "not found, as the level stops moving", "r²SCAN": "not found, as the level stops moving"}, "Marcus's_barrier_eV": {"HSE06": 0.94, "DD-r²SCAN": 1.3, "HISS": 1.22, "r²SCAN": 0.88}, "emitted_light_eV": {"HSE06": 2.43, "DD-r²SCAN": 2.89, "HISS": 2.92, "r²SCAN": 2.29}, "its_width_at_0_K_eV": {"HISS": 0.41}, "absorbed_light_that_frees_the_carrier_eV": {"HSE06": 4.87, "DD-r²SCAN": 5.49, "HISS": 5.61, "r²SCAN": 4.6}, "no_cross_section": "The curves give none."}, "hole_capture": {"reaction": "N_Al(0) + h⁺ → N_Al(+1)", "centre": "neutral", "energy_released_eV": {"HSE06": 2.24, "DD-r²SCAN": 2.75, "HISS": 2.71, "r²SCAN": 1.73}, "barrier_rests_on_an_extended_curve_in": "HSE06, DD-r²SCAN, HISS and r²SCAN", "barrier_on_the_curves_eV": {"HSE06": "0.1 to 0.3, by where the extension begins", "DD-r²SCAN": "0.2 to 0.5, by where the extension begins", "r²SCAN": 0.0}, "Marcus's_barrier_eV": {"HSE06": 0.21, "DD-r²SCAN": 0.4, "HISS": 0.34, "r²SCAN": 0.07}, "emitted_light_eV": {"HSE06": 0.73, "DD-r²SCAN": 1.16, "HISS": 1.0, "r²SCAN": 0.3}, "its_width_at_0_K_eV": {"HISS": 0.78}, "absorbed_light_that_frees_the_carrier_eV": {"HSE06": 3.16, "DD-r²SCAN": 3.76, "HISS": 3.7, "r²SCAN": 2.62}, "direct_multiphonon_cross_section_at_300_K_cm²": {"HISS": 3.2e-16, "r²SCAN": 2.6e-14}, "in_HSE06": {"coupling_eV_per_u½Å": 0.04, "coupling_taken_at": "N_Al(+1)", "Sommerfeld_factor_at_300_K": 1.0}}, "agreement_between_methods": {"the_level_lies": {"in the gap's lower half": "HSE06, DD-r²SCAN, HISS and r²SCAN"}, "the_electron's_capture_is": {"inverted": "HSE06, DD-r²SCAN, HISS and r²SCAN"}, "the_hole's_capture_is": {"inverted": "HSE06, DD-r²SCAN, HISS and r²SCAN"}, "range_of_λ_among_the_hybrids_as_percent_of_its_mean": 10}, "atoms_in_HSE06": {"orbital_that_takes_the_carrier": "By Löwdin's projections at x = 0.5 and one k-point, which can make like atoms differ, it has 51% on N1 (mostly p), 9% on N3 (mostly p), 9% on N4 (mostly p) and 8% on N2 (mostly p), and 1% on the half of the atoms that is furthest from the defect.", "bonds_and_near_distances_that_change_most_Å_from_+1_to_0": ["Al1–N1 2.792 → 2.363", "Al2–N1 2.803 → 2.384", "Al4–N3 2.087 → 1.995", "N3–N1 1.445 → 1.533", "N4–N1 1.447 → 1.534", "N4–Al3 2.078 → 1.992"], "columns": "atom | place at x = 0, in Å from the defect's middle | move to x = 1, in Å | moments at x = 0 and 1, in μB | Bader charges likewise", "nearest_atoms": ["N1 | 0.00 0.00 0.00 | 0.40 0.23 0.14 | 0.48 0.00 | 0.07 -0.20", "N2 | -0.22 -0.13 1.42 | 0.01 0.00 0.05 | 0.07 0.00 | -1.48 -1.60", "N3 | 1.00 -0.85 -0.59 | 0.03 -0.07 -0.05 | 0.08 0.00 | -1.47 -1.61", "N4 | -0.23 1.30 -0.59 | -0.04 0.06 -0.05 | 0.08 0.00 | -1.47 -1.61", "N5 | -2.09 -1.21 -0.78 | -0.02 -0.01 0.01 | 0.09 0.00 | -2.32 -2.40", "Al1 | 2.79 -0.14 -0.12 | -0.07 0.00 0.00 | 0.02 0.00 | 2.48 2.48", "Al2 | 1.28 2.49 -0.12 | -0.03 -0.05 0.00 | 0.02 0.00 | 2.48 2.48", "Al3 | -1.94 2.39 -0.12 | 0.02 -0.03 -0.01 | 0.01 0.00 | 2.48 2.48", "Al4 | 1.10 -2.88 -0.12 | -0.01 0.03 -0.01 | 0.01 0.00 | 2.47 2.48"]}, "curves_in_HSE06": {"columns": "x | Q in u½Å | the cell's energy in eV above its own minimum, of N_Al(+1) | of N_Al(0). Brackets mark a point that the curve leaves out, as one charge's electrons are changing their state there or before it, and a dash one that wasn't obtained.", "points": ["-1.05 | -2.15 | 2.615 | (3.811)", "-0.80 | -1.65 | 1.429 | (2.457)", "-0.55 | -1.14 | 0.629 | 1.537", "-0.31 | -0.64 | 0.182 | 1.023", "0.00 | 0.00 | 0.000 | 0.725", "0.25 | 0.51 | 0.096 | 0.567", "0.50 | 1.03 | 0.355 | 0.358", "0.75 | 1.54 | 0.791 | 0.120", "1.00 | 2.06 | (1.310) | 0.000", "1.29 | 2.65 | (1.743) | 0.233", "1.46 | 2.99 | (2.177) | 0.611", "1.68 | 3.45 | – | 1.394", "1.92 | 3.95 | – | 2.572"]}, "host_crystal": {"primitive_cell_Å": ["3.1071 0.0000 0.0000", "-1.5536 2.6908 0.0000", "0.0000 0.0000 4.9789"], "supercell_matrix": [[-4, 0, 0], [1, -2, 2], [2, 5, 0]], "nearest_image_Å": 12.4, "means_over_directions_in_r²SCAN": {"optical_permittivity": 4.24, "static_permittivity": 8.23, "mean_longitudinal_optical_phonon_meV": 113}, "masses_of_one_band_and_valley_in_HSE06": {"electron": {"density_of_states": 0.3, "harmonic_mean": 0.3}, "hole": {"density_of_states": 1.6, "harmonic_mean": 0.64}}}, "notes_on_the_results": {"notes_with_values_in_HSE06_unless_they_name_another_method": ["In HSE06, DD-r²SCAN, HISS and r²SCAN the level stops moving along the line before it reaches the conduction band. An excited state, which an extended curve may follow, or other motions could still take it there, so this doesn't show that electrons are captured slowly.", "In HSE06, DD-r²SCAN and r²SCAN the carrier changes its orbital on the defect between the minima. The curves keep to one orbital, so barriers beyond that change are less sure.", "In r²SCAN an atom moves by over 0.6 Å, so one straight vibration describes the change only roughly."]}, "run_times": ["HSE06 relaxation and search for lower electronic states in our DFT code, 3 runs (160 atoms): 14 to 22 s each on one H200.", "HSE06 in our DFT code: both charges' relaxations, the points of both curves, and the searches for lower electronic states (160 atoms): 95 s on one H200.", "HSE06 relaxation of the perfect supercell, and band edges in the primitive cell, in our DFT code (160 atoms): 16 s on one H200.", "HSE06 electron–phonon couplings with the band edges in our DFT code (160 atoms): 68 s on one H200.", "DD-r²SCAN in our DFT code: both charges' relaxations, the points of both curves, and the searches for lower electronic states (160 atoms): 125 s on one H200.", "DD-r²SCAN relaxation of the perfect supercell, and band edges in the primitive cell, in our DFT code (160 atoms): 17 s on one H200.", "HISS in our DFT code: both charges' relaxations, the points of both curves, and the searches for lower electronic states (160 atoms): 149 s on one H200.", "HISS relaxation of the perfect supercell, and band edges in the primitive cell, in our DFT code (160 atoms): 34 s on one H200.", "r²SCAN in our DFT code: both charges' relaxations, the points of both curves, and the searches for lower electronic states (160 atoms): 290 s on 32 vCPUs (AMD EPYC).", "r²SCAN relaxation of the perfect supercell, and band edges in the primitive cell, in our DFT code (160 atoms): 12 s on one H200."]}